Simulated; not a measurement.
{"formula": "SrCo5P3", "space_group": "Cmcm", "property": "Bader charges", "method": {"name": "r²SCAN, with Bader's analysis of the density", "program": "our DFT code", "known_error": "In our tests on over 100 crystals, our DFT code's and VASP's mean charges of an element differed by 0.01 e in the median, and by about 0.3 e at most, in perchlorates, where our DFT code's match a calculation with all the electrons."}, "notes": ["Sites are numbered by element in the order of the structure's list, and are given only where an element's atoms differ by 0.05 e or more.", "A Bader charge is not an oxidation state: in a salt it's usually smaller, and in an alloy it also counts how the atoms share the space.", "Our own script averages the atoms' charges, and gives any maximum of the density on a bond between two like atoms of a non-metal or metalloid to those atoms.", "Electrons between the atoms, as in an electride, count as an atom's unless the density has a maximum there.", "The remaining notes are on the crystal's structure and ground state.", "r²SCAN puts the magnetic metals Cr, Fe and Co too low in energy beside many of their compounds, so one that has been made can seem unstable, most of all where that element is among its competing phases.", "r²SCAN can give a metal moments that are too large, or that the real one lacks, and can choose the wrong order."], "caution": "The crystal's structure or ground state is in some doubt; see the notes after the results.", "structure": {"cell": {"a": 3.582, "b": 11.571, "c": 11.361}, "sites": [["Sr", "4c", 0, 0.1616, 0.25], ["Co", "4a", 0, 0, 0], ["Co", "8f", 0, 0.1967, 0.5654], ["Co", "8f", 0, 0.4471, 0.1472], ["P", "4c", 0, 0.8807, 0.25], ["P", "8f", 0, 0.3806, 0.5357]], "relaxed_in": "r²SCAN", "starting_structure": "a calculated one from the Alexandria database"}, "values": {"mean_charges_e": {"Sr": 1.37, "Co": 0.12, "P": -0.66}, "charges_of_unlike_sites_e": {"P1": -0.72, "P2": -0.63}, "mean_basin_volumes_Å3": {"Sr": 16.3, "Co": 11.1, "P": 15.3}}, "ground_state": {"method": "r²SCAN", "program": "our DFT code", "energy_above_hull_meV_per_atom": 25, "magnetic_order": "antiferromagnetic", "kind_of_order_is_decided_in_this_method": false}, "notes_on_the_results": {"notes": ["The remaining notes are on the crystal's structure and ground state.", "The magnetic order is undecided, since the lowest states are too close to rank with confidence."]}, "run_times": {"this_property": ["Our DFT code, r²SCAN single point with Bader charges (36 atoms, 224 k-points, spin-polarised): 2.9 min on 16 vCPUs (AMD EPYC)."]}}